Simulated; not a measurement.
{"formula": "Zr3Ni2Ga4", "space_group": "C2/m", "property": "plasma frequency and Fermi velocity", "method": {"name": "r²SCAN", "program": "The DFT code and BoltzTraP2 26.3.1", "known_error": "In our tests on 28 metals, its plasma frequencies missed the measured ones by 13% in the median and were mostly too high, most of all in the magnets Fe and FeSn, at 1.7 and 2.6 times the measured."}, "notes": ["BoltzTraP2 interpolated the bands from 11046 irreducible k-points. The sums over the Fermi surface are at 300 K, without spin–orbit coupling. The plasma frequency is Drude's, unscreened. All electrons are taken to have one mean free path λ, which isn't calculated. Correlations that make electrons heavier are left out.", "These are the figures of the magnetic order that is given, and can change much with that order."], "caution": "The crystal's structure or ground state is in some doubt; see the notes after the results.", "values": {"plasma_frequency_eV": 2.6, "rms_fermi_velocity_1e5_m_per_s": 2.93, "resistivity_times_mean_free_path_1e-16_ohm_m2": 23.4, "lowest_plasma_frequency_eV": 1.97, "highest_plasma_frequency_eV": 2.93, "resistivity_times_mean_free_path_along_best_axis_1e-16_ohm_m2": 18.2, "resistivity_times_mean_free_path_along_worst_axis_1e-16_ohm_m2": 37.4}, "structure": {"cell": {"a": 10.003, "b": 4.077, "c": 7.804, "beta": 110.2}, "sites": [["Zr", "2a", 0, 0, 0], ["Zr", "4i", 0.3637, 0, 0.316], ["Ni", "4i", 0.3155, 0, 0.637], ["Ga", "4i", 0.0792, 0, 0.3937], ["Ga", "4i", 0.2887, 0, 0.9299]], "relaxed_in": "r²SCAN", "starting_structure": "a calculated one from the Alexandria database"}, "ground_state": {"method": "r²SCAN", "program": "dft", "energy_above_hull_meV_per_atom": 50, "magnetic_order": "antiferromagnetic", "kind_of_order_is_decided_in_this_method": false}, "notes_on_the_results": {"notes": ["The plasma frequency is 2.93 eV along b, 2.81 at 2° from a and 1.97 at 2° from the normal to the ab plane, with a root mean square of 2.60. On their own k-mesh, these sums have 0.50 states per eV and atom at the Fermi level.", "The resistivity times λ is 18.2 × 10⁻¹⁶ Ω m² along b, 21.5 along a and 37.4 normal to the ab plane, with a harmonic mean of 23.4.", "The remaining notes are on the crystal's structure and ground state.", "The magnetic order is undecided, since the lowest states are too close to rank with confidence. DFT often gives a metal weak moments that the real one lacks, so this one's may not be real."]}, "run_times": {"this_property": ["r²SCAN single point with band energies, 42 runs (18 atoms, 288 k-points, spin-polarised): from 69 s (bands at 74 k-points) to 3.3 min (bands at 502 k-points) on 16 vCPUs (AMD EPYC), summing to 1.8 h.", "BoltzTraP2, band interpolation and Boltzmann transport, 4 runs (18 atoms): from 5 s (20 bands, 74 irreducible k-points) to 15 s (20 bands, 1,357 irreducible k-points) on 4 vCPUs (AMD EPYC), summing to 32 s.", "BoltzTraP2, band interpolation and Boltzmann transport, 2 runs (18 atoms, 20 bands): 35 s (3,894 irreducible k-points) and 6.3 min (11,046 irreducible k-points) on 32 vCPUs (AMD EPYC).", "Together these used 32 vCPU-hours."]}}